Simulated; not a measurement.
{"formula": "TaIrB3", "space_group": "Cmcm", "property": "Mössbauer parameters", "of": {"nucleus": "193Ir"}, "method": {"name": "r²SCAN", "program": "dft", "known_error": "These runs use's own PAW data, which differ from the ground state's."}, "notes": ["Spin–orbit coupling is left out, which can move the gradients at and beside Ta and Ir. In our tests it moved some heavy elements' by next to nothing, and Bi's in Bi₂Se₃ by over half."], "values": {"sites": {"Ir": {"isomer_shift_mm_per_s": -1.07, "quadrupole_splitting_mm_per_s": -1.79, "Vzz_1e21_V_per_m2": -10.7, "asymmetry": 0.74, "Vzz_axis": "along b (towards a neighbouring B)"}}}, "structure": {"cell": {"a": 3.303, "b": 18.235, "c": 3.165}, "sites": [["Ta", "4c", 0, 0.0731, 0.25], ["Ir", "4c", 0, 0.7971, 0.25], ["B", "4c", 0, 0.3765, 0.25], ["B", "4c", 0, 0.4752, 0.25], ["B", "4c", 0, 0.6774, 0.25]], "relaxed_in": "r²SCAN", "starting_structure": "a calculated one from the Alexandria database"}, "ground_state": {"method": "r²SCAN", "program": "dft", "energy_above_hull_meV_per_atom": 91, "magnetic_order": "none"}, "notes_on_the_results": {"notes": ["The parameters are for atoms at rest. Velocities are for the γ ray of 73 keV. The splitting has the sign of eQVzz, for the ground level's tabulated quadrupole moment Q of +751 mb (Stone, IAEA, INDC(NDS)-0833, 2021).", "By Löwdin's projections in the DFT code, Ir's d orbitals hold 7.86 electrons, and dxy + dx²−y² − (dxz + dyz)/2 − dz² is +0.13, with z along the axis of Vzz. These counts move charge from anions to cations, so they compare only between sites with like neighbours, and to about 0.03 electron. A positive imbalance makes Vzz more positive, but uneven p orbitals, which aren't counted, often outweigh it.", "The isomer shift is against Ir metal, from the density at the nucleus by a straight line that is fitted to the measured shifts of 7 sites. So few sites make the known error itself unsure, and five of them are complex ions, which we calculated in salts of our own choice."]}, "run_times": {"this_property": ["r²SCAN single point with electric field gradients (10 atoms, 4,104 k-points): 2.7 min on 4 vCPUs (Intel Xeon).", "r²SCAN single point with electric field gradients on a coarser k-mesh as a check (10 atoms, 1,920 k-points): 99 s on 4 vCPUs (Intel Xeon).", "r²SCAN single point (10 atoms, 900 k-points): 22 s on 4 vCPUs (AMD EPYC).", "Together these used 19 vCPU-minutes."]}}